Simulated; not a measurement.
{"material": "amorphous SiO₂/largely crystalline HfO₂ with an oxide layer of 75% Ca and 25% Sc", "family": "dipole layers between amorphous silica and largely crystalline hafnia", "design": {"dopant": "Ca", "codopant": "Sc", "share": 25}, "added_cations_1e14_per_cm2": {"Ca": 5.44, "Sc": 1.81}, "method": "Learned potentials made this structure. NEP89 quenched the two films, and PET-MAD relaxed them, and then, with every mass set to 25 u, melted the middle of the stack at 5000 K, held it at 3200 K for 4.5 ps, cooled it to 1400 K in 9 ps and then to 100 K, and relaxed it. r²SCAN at 500 eV (PAW, Γ point, dipole correction) then relaxed it for up to 12 steps, towards 0.12 eV/Å. Atoms tagged 0 stayed where the potentials put them, and those tagged 2 moved as one body. The undoped stacks' and crystalline oxides' values were calculated beforehand in the DFT code, with the same PAW files. A threshold shift is the vacuum step of a blank, which is the same stack with a layer of HfO₂, less this stack's.", "check_against_measurements": "This method missed its check: for six elements, differences between mean shifts were 0.32 V off, where 0.25 was allowed and predicting no change gives 0.44. That supports a large change's direction, and not its size. The other quantities are unchecked. No measured shift was compared for Ca. Measured with Sc alone, in other stacks: −0.05 V for a whole film of its oxide, with fixed charge taken out (Adachi et al., ECS Transactions 11(4), 157, 2007).", "limits": "There is no silicon channel, gate metal or fixed charge, and the layer was put at the interface by hand. The potentials have no explicit long-range electrostatics. PET-MAD's energies favour large dipoles more than r²SCAN's do, so it probably exaggerates differences between layers. The slab's free faces can set its gap. The melt's height is fixed by an assumed volume for each oxide, which the added thickness mostly repeats.", "note": "This is one small glass. Its step scatters from glass to glass by 0.6 to 1.2 V, depending on the layer, so only the mean of many is a prediction. A state's shares are as the DFT code divides it among the atoms, and another division would give other shares.", "zero_of_the_shifts": "The blank only adds HfO₂ to HfO₂, which should shift nothing, yet its vacuum step lies 0.26 ± 0.05 V from that of the stack with no layer, for an unknown cause. So the zero of these shifts is unsure by about that much, and those from the blank were mostly more negative than the measured ones.", "threshold_shift_of_all_cells_V": {"mean": -0.64, "standard_error": 0.078, "cells": 128, "mean_from_the_stack_with_no_layer": -0.376}, "r2SCAN": {"vacuum_step_hafnia_less_silica_eV": -0.099, "slab_gap_eV": 4.346, "highest_filled_state_shares": {"Si": 0.02, "O": 0.95, "Hf": 0.0, "Ca": 0.02, "Sc": 0.0}, "lowest_empty_state_shares": {"Si": 0.01, "O": 0.4, "Hf": 0.53, "Ca": 0.01, "Sc": 0.06}, "threshold_shift_V": -0.297, "largest_force_left_eV_per_angstrom": 0.102, "dopants": {"Ca": {"effective_coordination_number": 5.28, "oxygen_bond_angstrom": 2.372, "share_of_its_oxygens_on_Si": 0.71, "share_of_its_oxygens_on_Hf": 0.61}, "Sc": {"effective_coordination_number": 4.56, "oxygen_bond_angstrom": 2.048, "share_of_its_oxygens_on_Si": 0.4, "share_of_its_oxygens_on_Hf": 0.6}}, "Si_O_Si_bridges": 37, "oxygens_on_one_Si": 22, "O_O_bonds": 0}, "structure_from_the_learned_potentials": {"cell_angstrom": [10.5, 10.5, 30.0], "elements": "Si O O Si Si Si Si O O Si Si O Si O O O O O O Si O O Si O O O O Si O Si O Si O O O O O O Si O O O Si O Si O Si Si O Si O Si Si O O Si O O O O O O O Si O Si O O O O O O O O O O Hf O O O O O O Hf Hf O Hf Hf Hf Hf O Hf O O Hf Hf Hf O O O O O O Hf Hf O O O O O O O Hf O O Hf O O O O O Hf O Hf O O O O O O O Hf O Hf O Hf Hf O O O Hf O Hf Hf O O Ca Ca Ca Sc Ca O O Sc O O O O Ca O Ca", "tags": "11100111110010101000110110011010100010101011100001110010100110110111010111121121121111111211121121112122112111212211122121112212122112112111221111111111111111111", "positions_angstrom": [[2.675, 1.826, 12.085], [6.466, 2.981, 10.877], [6.991, 7.849, 12.575], [3.596, 3.694, 6.852], [5.059, 10.08, 8.672], [10.461, 1.125, 16.107], [6.286, 6.835, 16.472], [3.602, 1.737, 13.404], [9.609, 3.693, 13.742], [3.279, 7.886, 13.678], [6.963, 6.134, 8.439], [6.933, 4.547, 8.73], [9.94, 10.023, 11.486], [4.485, 0.013, 5.461], [7.848, 7.243, 16.659], [4.47, 0.942, 7.976], [2.556, 0.262, 11.598], [0.477, 1.61, 8.119], [4.698, 9.013, 7.524], [1.615, 8.083, 7.311], [6.012, 5.638, 11.807], [1.771, 7.347, 13.907], [4.222, 6.594, 6.805], [0.393, 5.035, 11.89], [8.927, 3.836, 10.407], [10.227, 4.294, 7.461], [6.672, 10.283, 8.838], [7.844, 9.018, 13.294], [5.147, 10.237, 12.237], [5.058, 1.201, 6.458], [1.534, 4.641, 14.27], [3.952, 9.093, 6.06], [9.951, 0.008, 9.932], [4.401, 7.62, 5.524], [2.312, 8.982, 6.102], [0.42, 6.954, 7.238], [5.496, 8.116, 16.015], [8.428, 6.353, 7.737], [3.021, 3.858, 9.745], [5.656, 6.439, 7.547], [0.269, 8.664, 11.706], [4.059, 3.789, 8.399], [3.856, 9.755, 11.471], [3.425, 2.597, 10.795], [7.494, 3.358, 9.719], [4.502, 2.638, 6.008], [7.608, 0.792, 7.939], [0.862, 3.185, 7.936], [8.03, 2.126, 8.811], [7.094, 6.712, 11.427], [5.669, 6.113, 17.772], [9.627, 5.191, 10.878], [9.959, 5.845, 7.977], [2.048, 3.235, 6.836], [10.391, 0.609, 12.583], [10.395, 0.1, 8.373], [6.958, 7.039, 9.815], [1.39, 3.783, 9.363], [3.802, 5.15, 6.203], [4.215, 9.565, 9.922], [3.365, 8.281, 12.056], [8.996, 0.065, 7.51], [1.064, 1.522, 15.069], [4.82, 5.331, 14.696], [0.916, 9.347, 8.112], [0.592, 3.957, 13.162], [3.382, 5.104, 10.676], [8.329, 9.917, 12.015], [6.688, 1.162, 6.623], [10.284, 5.991, 9.595], [2.917, 7.122, 7.72], [8.612, 6.151, 11.657], [3.748, 10.492, 20.446], [1.627, 3.34, 19.793], [1.066, 8.631, 19.837], [6.833, 0.332, 24.539], [9.268, 6.632, 18.322], [10.333, 6.482, 16.38], [8.763, 6.108, 22.898], [6.286, 6.213, 21.67], [3.946, 4.995, 16.047], [10.027, 4.068, 22.157], [8.876, 1.064, 15.694], [7.604, 3.778, 19.014], [1.651, 6.108, 15.799], [1.543, 4.435, 16.96], [7.284, 10.303, 19.693], [5.623, 6.626, 19.818], [0.244, 2.422, 21.211], [5.361, 5.908, 23.408], [9.278, 7.6, 20.754], [5.693, 2.379, 21.472], [6.406, 3.5, 17.424], [3.673, 9.5, 23.366], [8.553, 9.274, 16.255], [10.412, 6.016, 21.552], [7.7, 7.686, 22.192], [9.24, 10.309, 19.922], [4.0, 2.497, 20.38], [3.479, 9.282, 14.478], [6.745, 4.91, 24.382], [7.322, 10.153, 17.667], [0.465, 7.609, 22.662], [5.593, 9.951, 23.348], [3.1, 8.826, 19.66], [6.694, 8.437, 20.396], [7.507, 2.775, 22.449], [3.812, 7.631, 21.096], [0.244, 1.688, 17.644], [4.589, 8.36, 18.517], [2.085, 2.571, 22.283], [0.1, 5.609, 19.451], [2.837, 0.643, 22.111], [6.159, 7.979, 23.518], [3.582, 2.624, 17.587], [3.91, 9.124, 16.635], [6.823, 1.801, 19.677], [6.478, 0.364, 21.731], [4.719, 4.195, 22.385], [9.094, 8.622, 14.316], [3.606, 6.64, 23.91], [3.064, 4.224, 21.19], [4.689, 0.437, 16.06], [0.369, 10.061, 18.562], [8.642, 9.366, 22.81], [9.986, 0.9, 22.254], [2.547, 7.669, 16.606], [8.998, 2.495, 24.488], [3.772, 5.383, 19.558], [1.934, 5.734, 21.876], [4.553, 1.386, 22.935], [0.301, 3.813, 18.316], [9.403, 2.984, 19.729], [8.275, 1.024, 23.369], [5.9, 4.253, 19.906], [10.283, 9.346, 21.571], [8.399, 4.151, 23.583], [0.09, 9.972, 16.398], [1.193, 0.792, 20.177], [9.006, 4.51, 17.524], [2.556, 7.767, 22.666], [1.552, 9.698, 22.414], [4.597, 4.257, 18.008], [5.167, 0.514, 14.083], [4.282, 6.696, 14.008], [9.49, 8.601, 18.01], [0.845, 9.606, 13.94], [8.748, 5.22, 15.268], [6.68, 1.534, 16.505], [2.844, 1.549, 19.058], [8.501, 1.721, 13.312], [4.665, 4.105, 13.722], [7.682, 5.917, 19.31], [4.999, 4.054, 11.762], [6.45, 1.924, 14.275], [6.351, 5.703, 15.244], [1.404, 2.753, 12.423], [2.478, 10.148, 18.047], [2.828, 2.912, 15.346], [6.968, 9.8, 14.433], [1.604, 6.935, 11.289]]}, "structure_after_r2SCAN": {"cell_angstrom": [10.5, 10.5, 30.0], "elements": "Si O O Si Si Si Si O O Si Si O Si O O O O O O Si O O Si O O O O Si O Si O Si O O O O O O Si O O O Si O Si O Si Si O Si O Si Si O O Si O O O O O O O Si O Si O O O O O O O O O O Hf O O O O O O Hf Hf O Hf Hf Hf Hf O Hf O O Hf Hf Hf O O O O O O Hf Hf O O O O O O O Hf O O Hf O O O O O Hf O Hf O O O O O O O Hf O Hf O Hf Hf O O O Hf O Hf Hf O O Ca Ca Ca Sc Ca O O Sc O O O O Ca O Ca", "tags": "11100111110010101000110110011010100010101011100001110010100110110111010111121121121111111211121121112122112111212211122121112212122112112111221111111111111111111", "positions_angstrom": [[2.75, 1.829, 11.996], [6.436, 2.879, 10.825], [6.896, 7.759, 12.618], [3.596, 3.694, 6.852], [5.059, 10.08, 8.672], [10.746, 1.264, 15.886], [6.631, 7.006, 16.348], [3.882, 1.984, 13.135], [9.83, 3.759, 13.788], [3.529, 7.931, 13.58], [6.963, 6.134, 8.439], [6.933, 4.547, 8.73], [10.045, 9.851, 11.401], [4.485, 0.013, 5.461], [8.191, 7.362, 16.587], [4.47, 0.942, 7.976], [2.604, 0.211, 11.77], [0.477, 1.61, 8.119], [4.698, 9.013, 7.524], [1.615, 8.083, 7.311], [6.097, 5.473, 11.749], [2.024, 7.389, 13.828], [4.222, 6.594, 6.805], [0.45, 5.035, 11.845], [8.879, 3.865, 10.466], [10.227, 4.294, 7.461], [6.672, 10.283, 8.838], [7.934, 8.906, 13.133], [5.271, 10.331, 12.036], [5.058, 1.201, 6.458], [1.831, 4.712, 14.083], [3.952, 9.093, 6.06], [10.035, 0.025, 9.93], [4.401, 7.62, 5.524], [2.312, 8.982, 6.102], [0.42, 6.954, 7.238], [5.906, 8.314, 15.835], [8.428, 6.353, 7.737], [3.03, 3.8, 9.728], [5.656, 6.439, 7.547], [0.571, 8.626, 11.593], [4.059, 3.789, 8.399], [3.93, 9.772, 11.429], [3.407, 2.444, 10.61], [7.48, 3.354, 9.718], [4.502, 2.638, 6.008], [7.608, 0.792, 7.939], [0.862, 3.185, 7.936], [8.03, 2.126, 8.811], [7.091, 6.653, 11.435], [6.0, 6.3, 17.645], [9.642, 5.214, 10.89], [9.959, 5.845, 7.977], [2.048, 3.235, 6.836], [10.299, 0.44, 12.571], [10.395, 0.1, 8.373], [6.942, 7.018, 9.829], [1.39, 3.783, 9.363], [3.802, 5.15, 6.203], [4.107, 9.608, 9.854], [3.574, 8.254, 11.961], [8.996, 0.065, 7.51], [1.35, 1.69, 14.859], [5.124, 5.458, 14.66], [0.916, 9.347, 8.112], [0.777, 3.982, 13.116], [3.398, 4.969, 10.756], [8.486, 9.419, 11.697], [6.688, 1.162, 6.623], [10.278, 5.983, 9.586], [2.917, 7.122, 7.72], [8.653, 6.197, 11.682], [4.11, 10.656, 20.22], [2.005, 3.493, 19.571], [1.413, 8.811, 19.61], [7.225, 0.507, 24.326], [9.627, 6.827, 18.224], [10.73, 6.632, 16.298], [9.155, 6.283, 22.686], [6.675, 6.388, 21.465], [4.242, 5.214, 16.021], [10.419, 4.243, 21.945], [9.14, 1.179, 15.547], [7.976, 3.947, 18.822], [2.011, 6.194, 15.679], [1.879, 4.452, 16.731], [7.651, 10.475, 19.492], [5.968, 6.845, 19.652], [0.624, 2.593, 20.999], [5.753, 6.083, 23.196], [9.666, 7.755, 20.519], [6.082, 2.577, 21.252], [6.774, 3.716, 17.237], [4.066, 9.675, 23.154], [8.845, 9.405, 16.1], [10.807, 6.184, 21.358], [8.092, 7.861, 21.98], [9.602, 10.478, 19.714], [4.368, 2.65, 20.183], [3.735, 9.357, 14.317], [7.137, 5.085, 24.17], [7.6, 10.287, 17.471], [0.857, 7.784, 22.45], [5.985, 10.126, 23.136], [3.444, 9.005, 19.436], [7.077, 8.608, 20.195], [7.899, 2.95, 22.236], [4.193, 7.827, 20.871], [0.546, 1.805, 17.433], [4.957, 8.557, 18.317], [2.477, 2.746, 22.071], [0.491, 5.754, 19.269], [3.229, 0.818, 21.898], [6.551, 8.154, 23.306], [4.036, 2.746, 17.4], [4.246, 9.257, 16.441], [7.192, 1.953, 19.43], [6.87, 0.539, 21.519], [5.111, 4.37, 22.173], [9.128, 8.489, 14.221], [3.999, 6.815, 23.698], [3.434, 4.376, 21.022], [4.941, 0.583, 15.817], [0.716, 10.242, 18.33], [9.034, 9.541, 22.597], [10.378, 1.075, 22.041], [2.919, 7.773, 16.466], [9.39, 2.67, 24.275], [4.158, 5.542, 19.419], [2.326, 5.909, 21.663], [4.946, 1.561, 22.722], [0.631, 3.975, 18.126], [9.767, 3.127, 19.537], [8.667, 1.199, 23.156], [6.283, 4.36, 19.757], [10.679, 9.53, 21.357], [8.791, 4.326, 23.371], [0.397, 10.104, 16.131], [1.555, 0.956, 19.96], [9.36, 4.699, 17.367], [2.949, 7.942, 22.454], [1.944, 9.873, 22.202], [4.975, 4.408, 17.893], [5.432, 0.661, 13.862], [4.541, 6.765, 13.922], [9.821, 8.796, 17.811], [1.09, 9.602, 13.772], [9.075, 5.483, 15.141], [6.875, 1.703, 16.377], [3.209, 1.72, 18.857], [8.691, 1.845, 13.269], [4.91, 4.158, 13.818], [8.038, 6.066, 19.164], [5.039, 3.891, 11.84], [6.649, 2.104, 14.122], [6.66, 5.858, 15.143], [1.444, 2.711, 12.322], [2.827, 10.308, 17.82], [3.164, 3.036, 15.225], [7.212, 10.03, 14.066], [1.827, 6.816, 11.256]]}, "run_times": ["melt and quench of 2 cells with the learned potential PET-MAD, 64 runs (161 atoms): 2,062 to 7,058 s each on 4 vCPUs (AMD EPYC, Intel Xeon).", "r²SCAN relaxation, 128 runs (161 atoms): 92 to 856 s each on 16 vCPUs (AMD EPYC, Intel Xeon).", "HSE06 single point, 4 runs (161 atoms): 427 to 442 s each on 16 vCPUs (AMD EPYC)."]}